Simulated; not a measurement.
{"material": "amorphous SiO₂/largely crystalline HfO₂ with an oxide layer of Pr, at 10.9×10¹⁴ cations/cm²", "family": "thinner and thicker dipole layers between amorphous silica and largely crystalline hafnia", "design": {"dopant": "Pr", "codopant": null, "share": 50, "cations": 12}, "added_cations_1e14_per_cm2": {"Pr": 10.88}, "method": "Learned potentials made this structure. NEP89 quenched the two films, and PET-MAD relaxed them, and then, with every mass set to 25 u, melted the middle of the stack at 5000 K, held it at 3200 K for 4.5 ps, cooled it to 1400 K in 9 ps and then to 100 K, and relaxed it. r²SCAN in our DFT code at 500 eV (PAW, Γ point, dipole correction) then relaxed it for up to 12 steps, towards 0.12 eV/Å. Atoms tagged 0 stayed where the potentials put them, and those tagged 2 moved as one body. The undoped stacks' and crystalline oxides' values were calculated beforehand in our DFT code, with the same PAW files. A threshold shift is the vacuum step of a blank, which is the same stack with a layer of HfO₂, less this stack's. The learned potential is poor for open 4f shells, so it melted La in place of Pr, and only the DFT relaxation tells the two apart. There Pr is trivalent, with its 4f electrons held in the core, so their levels are left out of the gap. The blank's layer has as many cations as this one. What HSE06 adds to the blank is taken from a blank with eight. No cell was tested for whether bonds still join the silica to the hafnia.", "check_against_measurements": "At this dose the method failed its check. With La, Al and Y, mean shifts from the blank were 0.37 V off, where predicting no shift gives 0.29, though the three came out in the measured order. From the stack with no layer, which wasn't the check's zero, they were 0.20 V off. The measured values were interpolated or scaled from other doses, and the other elements and quantities are unchecked at this one. No measured shift was compared for Pr.", "limits": "There is no silicon channel, gate metal or fixed charge, and the layer was put at the interface by hand. The potentials have no explicit long-range electrostatics. PET-MAD's energies favour large dipoles more than r²SCAN's do, so it probably exaggerates differences between layers. The slab's free faces can set its gap. The melt's height is fixed by an assumed volume for each oxide, which the added thickness mostly repeats.", "note": "This is one small glass. Its step scatters from glass to glass by 0.6 to 1.2 V, depending on the layer, so only the mean of many is a prediction. A state's shares are as our DFT code divides it among the atoms, and another division would give other shares.", "caution": "Some of these results are doubtful; see the notes after them.", "zero_of_the_shifts": "The blank only adds HfO₂ to HfO₂, which should shift nothing, yet its vacuum step lies 0.41 ± 0.05 V from that of the stack with no layer, for an unknown cause. So the zero of these shifts is unsure by about that much, and those from the blank were mostly more negative than the measured ones.", "threshold_shift_of_all_cells_V": {"mean": -0.858, "standard_error": 0.08, "cells": 127, "mean_from_the_stack_with_no_layer": -0.445}, "r2SCAN": {"vacuum_step_hafnia_less_silica_eV": -1.004, "slab_gap_eV": 4.139, "highest_filled_state_shares": {"O": 0.95, "Si": 0.0, "Hf": 0.02, "Pr": 0.03}, "lowest_empty_state_shares": {"O": 0.57, "Si": 0.02, "Hf": 0.04, "Pr": 0.37}, "threshold_shift_V": -0.887, "largest_force_left_eV_per_angstrom": 0.409, "dopants": {"Pr": {"effective_coordination_number": 5.59, "oxygen_bond_angstrom": 2.43, "share_of_its_oxygens_on_Si": 0.49, "share_of_its_oxygens_on_Hf": 0.38}}, "Si_O_Si_bridges": 41, "oxygens_on_one_Si": 14, "O_O_bonds": 0}, "structure_from_the_learned_potentials": {"cell_angstrom": [10.5, 10.5, 31.0], "elements": "O Si O O O O O O Si Si O O O Si O O O Si O O Si O O O Si Si O Si Si Si Si O O O O O O Si Si O Si O Si O O O O O Si Si O O O Si O O O Si O O Si O Si O O Si Si O O O O O Hf O O O Hf O O O O O O O O O Hf O Hf O O O O O O O Hf O O O O O Hf O Hf O O O Hf O Hf Hf Hf O O O Hf O Hf Hf O O O Hf Hf O Hf O Hf O O Hf O O O Hf O Hf Hf Hf O Hf O O O Pr O O Pr O Pr Pr O Pr O O O O O O Pr O O Pr Pr O O Pr Pr O Pr O Pr O", "tags": "110000110001111101010001101100011000100010010101110001001001010101101000212111222211222212122122111221111212222212121111211221222122111112122111111111111111111111111111111111", "positions_angstrom": [[1.056, 2.312, 12.868], [0.72, 1.206, 9.316], [7.84, 9.416, 5.722], [8.157, 5.403, 7.511], [1.144, 0.239, 5.969], [3.814, 4.537, 5.709], [9.565, 6.527, 12.264], [6.5, 0.869, 9.848], [5.002, 1.686, 6.244], [2.759, 5.348, 6.672], [5.724, 2.92, 5.498], [4.214, 2.179, 12.8], [6.185, 8.852, 10.471], [5.636, 9.272, 14.617], [4.709, 4.713, 12.187], [7.239, 4.445, 11.984], [7.448, 3.324, 9.02], [10.312, 5.785, 10.985], [1.737, 1.59, 8.091], [4.059, 10.013, 9.544], [8.158, 5.497, 5.884], [0.932, 2.723, 5.771], [3.029, 6.828, 6.09], [9.276, 5.12, 9.844], [0.112, 9.867, 11.5], [9.995, 9.21, 8.774], [9.938, 8.841, 10.341], [1.25, 3.128, 11.504], [6.322, 9.556, 6.288], [4.019, 7.942, 6.706], [8.679, 4.283, 8.562], [5.524, 5.734, 9.937], [1.048, 6.572, 10.377], [1.177, 5.092, 6.571], [6.14, 9.698, 7.906], [0.122, 8.522, 5.726], [6.774, 9.88, 15.61], [4.744, 5.787, 8.568], [5.435, 4.437, 5.953], [9.903, 0.354, 8.824], [6.034, 5.334, 11.425], [5.652, 0.36, 5.628], [0.051, 3.935, 6.348], [6.265, 6.827, 12.089], [9.838, 3.474, 7.743], [5.149, 3.021, 10.266], [8.956, 8.503, 7.762], [0.374, 2.493, 10.235], [5.634, 8.348, 11.903], [6.149, 2.312, 9.198], [4.578, 7.365, 8.143], [5.369, 8.294, 5.874], [9.338, 4.465, 5.395], [9.496, 6.413, 13.924], [8.583, 6.984, 5.484], [2.973, 9.179, 6.615], [0.325, 4.436, 11.807], [1.333, 9.26, 6.572], [5.412, 1.902, 7.789], [2.729, 3.436, 10.992], [9.041, 8.372, 6.14], [0.285, 7.004, 14.7], [1.845, 1.586, 6.471], [1.148, 8.98, 12.347], [5.596, 4.886, 7.515], [4.223, 3.22, 11.614], [5.649, 10.004, 9.433], [3.397, 1.702, 6.061], [1.26, 0.155, 10.487], [3.217, 5.222, 8.255], [0.969, 8.95, 8.129], [6.674, 5.241, 5.254], [6.521, 7.702, 25.319], [9.286, 9.499, 22.09], [10.477, 5.963, 25.693], [1.232, 6.213, 21.48], [7.924, 9.462, 20.265], [8.308, 5.986, 18.084], [2.419, 9.459, 25.74], [5.224, 9.451, 25.689], [2.738, 4.204, 23.916], [0.018, 4.215, 23.73], [3.801, 7.641, 20.1], [4.47, 4.452, 19.902], [2.42, 5.953, 25.734], [7.994, 0.705, 23.929], [6.52, 0.702, 25.316], [7.666, 9.456, 25.746], [0.11, 4.295, 21.578], [0.025, 0.706, 23.733], [1.179, 10.394, 15.203], [10.47, 2.466, 25.684], [2.744, 0.704, 23.925], [4.394, 0.372, 19.835], [5.275, 7.696, 23.731], [7.996, 7.709, 23.935], [2.823, 9.643, 20.302], [4.028, 9.483, 22.064], [4.599, 2.452, 22.054], [5.267, 4.201, 23.723], [2.414, 2.458, 25.735], [9.463, 0.415, 19.916], [5.384, 0.63, 21.574], [2.301, 7.484, 16.364], [2.789, 5.479, 20.413], [0.026, 7.72, 23.74], [2.149, 5.978, 18.605], [7.99, 4.21, 23.923], [3.858, 5.953, 24.206], [7.661, 2.455, 25.735], [9.108, 5.959, 24.219], [1.27, 4.208, 25.313], [3.51, 7.48, 17.921], [5.273, 0.698, 23.728], [1.873, 8.91, 18.662], [5.223, 5.947, 25.685], [5.375, 7.643, 21.49], [1.575, 0.776, 20.152], [10.495, 7.733, 21.671], [8.065, 5.903, 20.17], [5.219, 2.454, 25.682], [6.517, 9.329, 21.711], [6.24, 9.296, 13.079], [1.276, 7.709, 25.323], [1.271, 0.708, 25.318], [6.59, 6.038, 21.727], [3.86, 9.454, 24.212], [7.666, 5.952, 25.744], [9.104, 2.459, 24.21], [6.759, 7.607, 19.826], [10.476, 9.467, 25.704], [3.854, 2.455, 24.205], [4.766, 8.971, 17.624], [9.729, 9.09, 16.943], [1.315, 9.251, 21.649], [8.375, 2.424, 19.675], [7.143, 3.951, 20.477], [6.516, 4.203, 25.311], [0.144, 0.553, 21.544], [9.112, 9.459, 24.224], [2.744, 7.707, 23.928], [5.495, 4.271, 21.598], [1.834, 3.802, 20.868], [9.256, 5.973, 22.035], [9.692, 2.409, 21.892], [5.01, 3.963, 17.638], [9.564, 0.228, 12.335], [9.697, 2.263, 18.064], [0.471, 0.336, 17.936], [7.028, 2.565, 18.143], [8.575, 3.485, 16.45], [2.876, 1.525, 14.575], [8.863, 1.815, 14.783], [2.356, 8.408, 14.33], [4.029, 8.196, 12.076], [6.467, 4.15, 15.843], [8.239, 7.31, 14.512], [4.216, 10.075, 14.703], [4.07, 5.885, 22.081], [7.116, 1.09, 20.678], [9.249, 9.924, 14.727], [9.518, 4.322, 19.924], [5.005, 6.239, 17.473], [6.887, 7.824, 17.324], [5.502, 0.569, 17.575], [9.358, 7.778, 20.008], [5.352, 7.708, 14.991], [6.452, 5.746, 14.326], [2.55, 8.401, 10.312], [7.325, 9.848, 18.446], [0.218, 7.124, 17.417], [9.069, 4.849, 14.33], [9.032, 2.793, 12.802], [3.879, 2.152, 16.606]]}, "structure_after_r2SCAN": {"cell_angstrom": [10.5, 10.5, 31.0], "elements": "O Si O O O O O O Si Si O O O Si O O O Si O O Si O O O Si Si O Si Si Si Si O O O O O O Si Si O Si O Si O O O O O Si Si O O O Si O O O Si O O Si O Si O O Si Si O O O O O Hf O O O Hf O O O O O O O O O Hf O Hf O O O O O O O Hf O O O O O Hf O Hf O O O Hf O Hf Hf Hf O O O Hf O Hf Hf O O O Hf Hf O Hf O Hf O O Hf O O O Hf O Hf Hf Hf O Hf O O O Pr O O Pr O Pr Pr O Pr O O O O O O Pr O O Pr Pr O O Pr Pr O Pr O Pr O", "tags": "110000110001111101010001101100011000100010010101110001001001010101101000212111222211222212122122111221111212222212121111211221222122111112122111111111111111111111111111111111", "positions_angstrom": [[1.161, 2.284, 12.858], [0.74, 1.177, 9.316], [7.84, 9.416, 5.722], [8.157, 5.403, 7.511], [1.144, 0.239, 5.969], [3.814, 4.537, 5.709], [9.53, 6.457, 12.231], [6.541, 0.841, 9.837], [5.002, 1.686, 6.244], [2.759, 5.348, 6.672], [5.724, 2.92, 5.498], [4.282, 2.072, 12.696], [6.273, 8.727, 10.336], [5.689, 9.082, 14.373], [4.833, 4.634, 12.208], [7.322, 4.254, 11.829], [7.448, 3.324, 9.02], [10.324, 5.752, 10.964], [1.737, 1.59, 8.091], [4.111, 9.999, 9.568], [8.158, 5.497, 5.884], [0.932, 2.723, 5.771], [3.029, 6.828, 6.09], [9.288, 5.107, 9.824], [0.205, 9.77, 11.447], [9.995, 9.21, 8.774], [9.947, 8.795, 10.319], [1.31, 3.125, 11.508], [6.322, 9.556, 6.288], [4.019, 7.942, 6.706], [8.679, 4.283, 8.562], [5.508, 5.681, 9.937], [1.05, 6.535, 10.337], [1.177, 5.092, 6.571], [6.14, 9.698, 7.906], [0.122, 8.522, 5.726], [6.902, 9.545, 15.369], [4.744, 5.787, 8.568], [5.435, 4.437, 5.953], [9.903, 0.354, 8.824], [6.147, 5.217, 11.363], [5.652, 0.36, 5.628], [0.051, 3.935, 6.348], [6.436, 6.692, 12.029], [9.838, 3.474, 7.743], [5.148, 2.996, 10.214], [8.956, 8.503, 7.762], [0.424, 2.443, 10.264], [5.744, 8.169, 11.758], [6.172, 2.282, 9.186], [4.578, 7.365, 8.143], [5.369, 8.294, 5.874], [9.338, 4.465, 5.395], [9.488, 6.202, 13.874], [8.583, 6.984, 5.484], [2.973, 9.179, 6.615], [0.348, 4.402, 11.778], [1.333, 9.26, 6.572], [5.412, 1.902, 7.789], [2.778, 3.501, 11.009], [9.041, 8.372, 6.14], [0.302, 6.839, 14.577], [1.845, 1.586, 6.471], [1.277, 8.873, 12.234], [5.596, 4.886, 7.515], [4.273, 3.179, 11.585], [5.692, 9.965, 9.439], [3.397, 1.702, 6.061], [1.311, 0.081, 10.422], [3.217, 5.222, 8.255], [0.969, 8.95, 8.129], [6.674, 5.241, 5.254], [7.028, 7.181, 24.869], [9.762, 8.987, 21.643], [10.985, 5.442, 25.243], [1.678, 5.746, 20.764], [8.359, 9.002, 19.88], [8.731, 5.521, 17.627], [2.926, 8.938, 25.29], [5.731, 8.93, 25.239], [3.245, 3.683, 23.466], [0.526, 3.694, 23.279], [4.254, 7.085, 19.606], [5.084, 3.939, 19.512], [2.927, 5.432, 25.284], [8.501, 0.184, 23.478], [7.027, 0.181, 24.866], [8.173, 8.934, 25.296], [0.591, 3.79, 21.076], [0.532, 0.185, 23.282], [1.349, 10.164, 15.105], [10.977, 1.945, 25.233], [3.251, 0.183, 23.475], [4.79, -0.115, 19.432], [5.782, 7.175, 23.281], [8.504, 7.188, 23.485], [3.267, 9.065, 19.822], [4.476, 8.934, 21.599], [5.066, 1.949, 21.631], [5.774, 3.68, 23.273], [2.921, 1.937, 25.285], [9.903, -0.071, 19.507], [5.806, 0.116, 21.145], [2.588, 6.958, 15.958], [3.341, 4.927, 19.954], [0.534, 7.199, 23.29], [3.079, 5.125, 17.979], [8.498, 3.689, 23.473], [4.365, 5.432, 23.756], [8.168, 1.934, 25.284], [9.616, 5.438, 23.769], [1.777, 3.686, 24.862], [3.958, 6.961, 17.366], [5.78, 0.177, 23.278], [2.208, 8.279, 18.244], [5.73, 5.426, 25.235], [5.831, 7.142, 21.023], [2.035, 0.233, 19.674], [10.967, 7.23, 21.21], [8.553, 5.42, 19.735], [5.726, 1.933, 25.232], [6.958, 8.821, 21.308], [6.33, 9.201, 12.869], [1.783, 7.188, 24.873], [1.778, 0.187, 24.867], [7.08, 5.572, 21.268], [4.367, 8.934, 23.761], [8.173, 5.431, 25.294], [9.611, 1.938, 23.759], [7.229, 7.151, 19.383], [10.983, 8.946, 25.254], [4.362, 1.934, 23.755], [5.12, 8.541, 17.313], [9.897, 8.717, 16.72], [1.791, 8.74, 21.198], [8.736, 1.895, 19.26], [7.753, 3.446, 20.228], [7.023, 3.682, 24.861], [0.622, 0.049, 21.086], [9.62, 8.938, 23.773], [3.252, 7.186, 23.478], [6.052, 3.753, 21.204], [2.355, 3.28, 20.469], [9.763, 5.47, 21.596], [10.2, 1.912, 21.438], [5.09, 3.609, 17.224], [9.687, 0.134, 12.296], [9.926, 1.759, 17.596], [0.873, -0.067, 17.54], [7.215, 2.196, 17.891], [8.679, 3.274, 16.253], [2.953, 1.344, 14.431], [8.925, 1.576, 14.628], [2.598, 8.231, 14.116], [4.13, 7.997, 11.877], [6.55, 3.568, 15.421], [8.184, 6.965, 14.572], [4.337, 9.98, 14.541], [4.566, 5.372, 21.638], [7.571, 0.598, 20.371], [9.362, 9.818, 14.59], [10.026, 3.87, 19.419], [5.522, 5.872, 16.634], [7.38, 7.568, 16.97], [5.759, 0.221, 17.265], [9.817, 7.27, 19.551], [5.138, 7.568, 14.53], [6.324, 5.501, 14.304], [2.594, 8.352, 10.225], [7.636, 9.562, 18.156], [0.521, 6.804, 17.103], [9.204, 4.597, 14.193], [9.07, 2.684, 12.69], [3.914, 1.774, 16.469]]}, "notes_on_the_results": {"known_limit": "Where our DFT code holds a lanthanide's 4f shell in the core, it uses pslibrary's PAW files with an added f projector. That projector was set by agreement with VASP, so a repeat in VASP isn't wholly independent. "}, "run_times": ["melt and quench of 2 cells with the learned potential PET-MAD, 64 runs (174 atoms): 2,315 to 6,805 s each on 4 vCPUs (AMD EPYC, Intel Xeon).", "r²SCAN relaxation in our DFT code, 128 runs (174 atoms): 188 to 1,014 s each on 16 vCPUs (AMD EPYC, Intel Xeon).", "HSE06 single point in our DFT code, 4 runs (174 atoms): 614 to 946 s each on 16 vCPUs (AMD EPYC, Intel Xeon)."]}